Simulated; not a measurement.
{"formula": "Cu2HgSiSe4", "space_group": "I-42m", "property": "Seebeck coefficient against doping and temperature", "of": {"carriers": "electrons"}, "method": {"name": "Boltzmann equation at a constant relaxation time, on HSE06's bands with spin–orbit coupling, as our own script fitted them to its levels and r²SCAN's", "program": "The DFT code and BoltzTraP2 26.3.1", "known_error": "In our tests on 16 doped crystals with gaps under 1 eV in r²SCAN, it missed 66 measured coefficients by 20 μV/K in the median, and nine in ten by under 70."}, "notes": ["BoltzTraP2 interpolated the bands from 154 k-points that symmetry leaves distinct, and misses further points near the edges by about 2 meV.", "Each mass is that of one parabolic band with as many electrons and the same conductivity or Seebeck coefficient. Those are of the electrons alone, and count the undoped crystal's own among them.", "The values without an axis are for grains of all orientations side by side.", "While one sign of carrier conducts, the coefficient depends on how the relaxation time changes with energy, and not on its length. The second set of values has scattering in proportion to the density of states, which in doped crystals missed measurements by more, nearly always falling short, and sometimes had the wrong sign.", "Doping only moves the Fermi level in the static crystal's bands, which is crude at 10²¹ per cm³. Phonon drag and polarons are left out, and whether the crystal can be so doped or so heated isn't calculated.", "The remaining notes are on the crystal's structure and ground state.", "r²SCAN puts Cu's and Ag's filled d levels too high, so such a compound's gap is typically 0.6 to 1.1 eV too narrow, and can close."], "caution": "Some of these results are doubtful; see the notes after them.", "structure": {"cell": {"a": 5.754, "c": 10.88}, "sites": [["Cu", "4d", 0, 0.5, 0.25], ["Hg", "2a", 0, 0, 0], ["Si", "2b", 0, 0, 0.5], ["Se", "8i", 0.2211, 0.2211, 0.3674]], "relaxed_in": "r²SCAN", "starting_structure": "a calculated one from the Alexandria database"}, "values": {"net_doping_per_cm3": [1e+18, 1e+19, 1e+20, 1e+21], "seebeck_coefficient_microvolt_per_K": {"300 K": [-222, -77, -38, null], "600 K": [-315, -143, -76, null], "900 K": [-379, -204, -114, null]}, "seebeck_coefficient_with_scattering_by_density_of_states_microvolt_per_K": {"300 K": [-169, -40, 27, null], "600 K": [-252, -84, 18, null], "900 K": [-305, -124, 3, null]}, "seebeck_coefficient_by_axis_microvolt_per_K": {"a": {"300 K": [-223, -79, -41, null], "600 K": [-318, -146, -83, null], "900 K": [-384, -209, -124, null]}, "c": {"300 K": [-220, -74, -28, null], "600 K": [-310, -136, -56, null], "900 K": [-366, -189, -82, null]}}, "conductivity_over_relaxation_time_1e18_per_ohm_m_s": {"300 K": [0.22, 1.9, 12, null], "600 K": [0.2, 1.8, 12, null], "900 K": [0.18, 1.6, 11, null]}, "conductivity_over_relaxation_time_by_axis_1e18_per_ohm_m_s": {"a": {"300 K": [0.23, 2.1, 14, null], "600 K": [0.21, 1.9, 14, null], "900 K": [0.19, 1.8, 13, null]}, "c": {"300 K": [0.2, 1.7, 8.8, null], "600 K": [0.17, 1.5, 8.4, null], "900 K": [0.15, 1.3, 7.8, null]}}, "undoped_seebeck_coefficient_microvolt_per_K": {"600 K": -488, "900 K": -324}, "undoped_seebeck_coefficient_with_scattering_by_density_of_states_microvolt_per_K": {"600 K": -736, "900 K": -482}, "undoped_seebeck_coefficient_by_axis_microvolt_per_K": {"a": {"600 K": -511, "900 K": -342}, "c": {"600 K": -435, "900 K": -279}}, "undoped_conductivity_over_relaxation_time_1e18_per_ohm_m_s": {"600 K": 0.0007, "900 K": 0.024}, "undoped_conductivity_over_relaxation_time_by_axis_1e18_per_ohm_m_s": {"a": {"600 K": 0.00073, "900 K": 0.026}, "c": {"600 K": 0.00063, "900 K": 0.021}}, "undoped_carriers_of_each_sign_per_cm3": {"600 K": 2900000000000000.0, "900 K": 1.2e+17}, "fermi_level_above_the_conduction_band_bottom_eV": {"300 K": [0.01, 0.13, 0.44, null], "600 K": [-0.05, 0.11, 0.42, null], "900 K": [-0.14, 0.06, 0.38, null]}, "conductivity_mass_in_electron_masses": {"300 K": [0.13, 0.15, 0.23, null], "600 K": [0.14, 0.16, 0.24, null], "900 K": [0.16, 0.17, 0.25, null]}, "seebeck_mass_in_electron_masses": {"300 K": [0.12, 0.12, 0.28, null], "600 K": [0.12, 0.13, 0.29, null], "900 K": [0.14, 0.15, 0.3, null]}, "highest_power_factor_over_relaxation_time_1e10_W_per_m_K2_s": {"300 K": 2.9, "600 K": 10, "900 K": 21}, "doping_at_that_power_factor_per_cm3": {"300 K": 1e+20, "600 K": 2e+20, "900 K": 2e+20}, "seebeck_coefficient_at_that_power_factor_microvolt_per_K": {"300 K": -42, "600 K": -76, "900 K": -103}, "with_a_coefficient_of_at_least_100_microvolt_per_K": {"highest_power_factor_over_relaxation_time_1e10_W_per_m_K2_s": {"300 K": 1.3, "600 K": 3.7}, "doping_at_that_power_factor_per_cm3": {"300 K": 3e+18, "600 K": 1e+19}, "seebeck_coefficient_at_that_power_factor_microvolt_per_K": {"300 K": -135, "600 K": -125}}, "gap_of_these_bands_eV": 0.88}, "ground_state": {"method": "r²SCAN", "program": "dft", "energy_above_hull_meV_per_atom": 0, "magnetic_order": "none"}, "notes_on_the_results": {"notes": ["The bands are r²SCAN's, corrected by a fit to HSE06's own levels at 48 k-points. Near the edges the fit misses a point that is left out of it by about 14 meV, on average.", "The bands have a gap of 0.88 eV, against a gap of 0.20 eV in r²SCAN with spin–orbit coupling. HSE06 was made self-consistent on a thin k-mesh, which can widen a narrow gap by about 0.05 eV.", "Within 0.3 eV of their bottom, the conduction bands have minima at Γ (one valley). Near the valence band's top the fit misses one of HSE06's own levels by 52 meV.", "The undoped values hang on the gap, and the coefficient above all on the assumption that electrons and holes have the same relaxation time. At 600 K they hold only for a perfect crystal, since a real one's defects can outnumber so few carriers. At 300 K the gap is too wide for the sums to give them.", "A null Seebeck coefficient at one doping is where the Fermi level would lie over 0.5 eV beyond the gap, which wasn't calculated.", "The highest power factor is sought among the dopings of 10¹⁷ to 10²¹ per cm³ that give the coefficient the carriers' own sign, and leave the Fermi level within 0.5 eV of the gap. At 300, 600 and 900 K it is still rising at one of those limits. At 300 and 600 K its coefficient is under 100 μV/K in size, so the carriers' own conduction of heat would leave a poor thermoelectric."]}, "run_times": {"this_property": ["r²SCAN+SOC single point with band energies, 5 runs (8 atoms, 5×5×5 k-mesh): from 12 s (bands at 9 k-points) to 34 s (bands at 95 k-points) on 16 vCPUs (AMD EPYC), summing to 1.7 min.", "r²SCAN+SOC single point with band energies, 2 runs (8 atoms, 5×5×5 k-mesh): 26 s (bands at 1 k-point) and 27 s (bands at 6 k-points) on 4 vCPUs (AMD EPYC).", "Gaussian-process model of a hybrid's correction to the bands, 4 runs: 2 s each on 4 vCPUs (AMD EPYC), summing to 8 s.", "HSE06+SOC single point with band energies, 3 runs (8 atoms, 3×3×3 k-mesh, light settings): from 84 s (bands at 12 k-points) to 1.9 min (bands at 18 k-points) on 16 vCPUs (AMD EPYC), summing to 4.8 min.", "BoltzTraP2, band interpolation and Boltzmann transport (8 atoms, 10 bands, 154 irreducible k-points): 10 s on 4 vCPUs (AMD EPYC).", "BoltzTraP2, band interpolation and search for valleys (8 atoms, 10 bands, 154 irreducible k-points): 11 s on 4 vCPUs (AMD EPYC).", "Together these used 1.8 vCPU-hours."]}}